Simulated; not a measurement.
{"formula": "Ba3Sn2O7", "space_group": "I4/mmm", "property": "point defect", "of": {"defect": "Ho on Ba's site", "site": ["Ba", "4e", 0, 0, 0.1853]}, "method": {"name": "HSE06 supercell at one k-point, with the atoms held where r²SCAN left them after a search in PBEsol, and corrected for its size, with the 4f electrons of Ho held in the core, as many as Ho³⁺ has", "program": "VASP 6.6.1, with our DFT code for the band gap and the permittivities, and pydefect 0.10.1 for the correction", "known_error": "This sort of defect wasn't checked systematically, but donors' levels deeper than 0.1 eV were 0.3 eV from measured ones on average, and anion vacancies' 0.5 eV; any level at which the 4f shell of Ho gains or loses an electron is missing, and so is any charge that needs one."}, "notes": ["Charges from +1 to −1 were calculated, in a supercell of 108 atoms whose images lie 12.4 Å apart. There, at one mean-value k-point, away from Γ, VASP relaxed eleven defect structures with PBEsol, and then, with r²SCAN, the best at each charge that the defect held. A relaxation stops, often at its first step in the second functional, once it is predicted to gain under 4 meV more in the first or 8 meV in the second, and that gain is counted. One that runs out of steps may have up to 50 meV left. The size correction (after Kumagai and Oba) uses a static permittivity of 14.0 to 18.8 by axis. Of two sites it is on the one that is lowest at a charge of +1, by 0.35 eV in PBEsol. Its other charges were started only there, and on another site its levels may differ.", "Only the nearest neighbours are listed, so longer bonds may be left out.", "The remaining notes are on the crystal's structure and ground state.", "The gap in r²SCAN is typically 20 to 30% too narrow, by our tests."], "caution": "Some of these results are doubtful; see the notes after them.", "structure": {"cell": {"a": 4.148, "c": 21.564}, "sites": [["Ba", "2a", 0, 0, 0], ["Ba", "4e", 0, 0, 0.1853], ["Sn", "4e", 0, 0, 0.4038], ["O", "2b", 0, 0, 0.5], ["O", "4e", 0, 0, 0.3084], ["O", "8g", 0, 0.5, 0.0952]], "relaxed_in": "r²SCAN", "starting_structure": "a calculated one from the Open Quantum Materials Database"}, "values": {"host_band_gap_eV": 3.54, "stable_charges": [1, 0], "transition_levels": [{"charges": "+1/0", "above_valence_band_eV": 3.52, "below_conduction_band_eV": 0.02, "kind": "shallow donor"}]}, "ground_state": {"method": "r²SCAN", "program": "our DFT code", "energy_above_hull_meV_per_atom": 0, "magnetic_order": "none"}, "notes_on_the_results": {"notes": ["VASP then ran HSE06 on two of the defect's structures and on the perfect cell, with the atoms held. Those are the states that were stable in r²SCAN or might become so, and the hybrid hasn't tested any other charge. The valence-band top is the perfect cell's highest level, moved by r²SCAN's step from its k-point to the true top, and the gap of 3.5 eV is HSE06's by our DFT code. These values leave out spin–orbit coupling, which hardly changes the ground state's gap.", "As the Fermi level rises through the gap, the defect's charge goes from +1 to 0. (+1/0) is shallow: no deeper state of its electron was found, and a hydrogen-like model with a calculated band mass of 0.37 free-electron masses binds it by roughly 0.017 eV. No negative state was found to be stable in the gap.", "Counting from the valence-band top, the study from r²SCAN's energies, in the same gap, has (+1/0) shallow, about 0.017 eV from the conduction-band bottom by a hydrogen-like model.", "At a charge of +1, it has 7 O at 2.35 to 2.83 Å, where Ba had 9 O at 2.65 to 2.94 Å (of which 2 O are now 3.25 Å away), and lies 0.4 Å off the site.", "In HSE06 some of the charge is in a band at a charge of 0, so that state is left out.", "The 4f electrons of Ho are held in the core, so any band edge, level or trapping that they would bring is left out. At a charge of −1 the extra electrons spread widely from each of the search's usual starting structures that settled in PBEsol, whose conduction band lies too low. So four distorted starting structures were relaxed again at a k-point where that band lies 0.77 eV higher. None gave a settled structure with those electrons localised in the gap. A DX centre isn't ruled out.", "These further numbers aren't settled. A state at a charge of 0 isn't counted, since some of the charge is in a band. If it is counted, then by HSE06's own states, at +1 and 0, (+1/0) lies 0.15 eV inside the conduction band. The energy of so spread an electron depends on the cell. At its one k-point, the perfect crystal's lowest empty level lies 0.39 eV above the conduction-band bottom, and the electron gains up to 0.08 eV by exchange with itself.", "A shallow level's depth isn't the hybrid's own, since the model takes its mass and permittivity from the study in r²SCAN. HSE06 often makes so wide a gap too narrow, by a few tenths of an eV or, in the widest, by over 2 eV, so levels may lie further from one edge or both than is given, and one just inside the true gap may be missed."]}, "run_times": {"this_property": ["Our DFT code, r²SCAN single point (12 atoms, 64 k-points): 6 s on 4 vCPUs (Intel Xeon 6975P-C).", "Our DFT code, HSE06 single point with band energies (12 atoms, 64 k-points, bands at 1 k-point): 16 min on 16 vCPUs (Intel Xeon).", "Our DFT code, r²SCAN single point with band energies (12 atoms, 147 k-points, bands at 4 k-points): 6 s on 4 vCPUs (AMD EPYC).", "Our DFT code, r²SCAN DFPT Γ-point phonons, permittivity and Born charges with their ground state (12 atoms, 100 k-points, further k-points of its own for the field's response): 27 s on 16 vCPUs (AMD EPYC).", "pydefect, finite-size charge corrections, 13 runs: 2 to 3 s each on 4 vCPUs, summing to 28 s.", "Its runs, timed or not, include those on the perfect crystal, and the semilocal search for the defect's structures."]}}